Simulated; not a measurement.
{"material": "amorphous SiO₂/largely crystalline HfO₂ with an oxide layer of 75% Tb and 25% Sc", "family": "dipole layers between amorphous silica and largely crystalline hafnia", "design": {"dopant": "Sc", "codopant": "Tb", "share": 75}, "added_cations_1e14_per_cm2": {"Sc": 1.81, "Tb": 5.44}, "method": "Learned potentials made this structure. NEP89 quenched the two films, and PET-MAD relaxed them, and then, with every mass set to 25 u, melted the middle of the stack at 5000 K, held it at 3200 K for 4.5 ps, cooled it to 1400 K in 9 ps and then to 100 K, and relaxed it. r²SCAN in our DFT code at 500 eV (PAW, Γ point, dipole correction) then relaxed it for up to 12 steps, towards 0.12 eV/Å. Atoms tagged 0 stayed where the potentials put them, and those tagged 2 moved as one body. The undoped stacks' and crystalline oxides' values were calculated beforehand in our DFT code, with the same PAW files. A threshold shift is the vacuum step of a blank, which is the same stack with a layer of HfO₂, less this stack's. The learned potential is poor for open 4f shells, so it melted Y in place of Tb, and only the DFT relaxation tells the two apart. There Tb is trivalent, with its 4f electrons held in the core, so their levels are left out of the gap.", "check_against_measurements": "This method missed its check: for six elements, differences between mean shifts were 0.32 V off, where 0.25 was allowed and predicting no change gives 0.44. That supports a large change's direction, and not its size. The other quantities are unchecked. Measured with Sc alone, in other stacks: −0.05 V for a whole film of its oxide, with fixed charge taken out (Adachi et al., ECS Transactions 11(4), 157, 2007). No measured shift was compared for Tb.", "limits": "There is no silicon channel, gate metal or fixed charge, and the layer was put at the interface by hand. The potentials have no explicit long-range electrostatics. PET-MAD's energies favour large dipoles more than r²SCAN's do, so it probably exaggerates differences between layers. The slab's free faces can set its gap. The melt's height is fixed by an assumed volume for each oxide, which the added thickness mostly repeats.", "note": "This is one small glass. Its step scatters from glass to glass by 0.6 to 1.2 V, depending on the layer, so only the mean of many is a prediction. A state's shares are as our DFT code divides it among the atoms, and another division would give other shares.", "caution": "Some of these results are doubtful; see the notes after them.", "zero_of_the_shifts": "The blank only adds HfO₂ to HfO₂, which should shift nothing, yet its vacuum step lies 0.26 ± 0.05 V from that of the stack with no layer, for an unknown cause. So the zero of these shifts is unsure by about that much, and those from the blank were mostly more negative than the measured ones. This layer's mean shift is negative from the blank and positive from the stack with no layer, so the calculation doesn't show which way it moves a threshold.", "threshold_shift_of_all_cells_V": {"mean": -0.254, "standard_error": 0.078, "cells": 127, "mean_from_the_stack_with_no_layer": 0.014}, "r2SCAN": {"vacuum_step_hafnia_less_silica_eV": -2.418, "slab_gap_eV": 3.497, "highest_filled_state_shares": {"O": 0.94, "Si": 0.03, "Hf": 0.0, "Tb": 0.01, "Sc": 0.02}, "lowest_empty_state_shares": {"O": 0.4, "Si": 0.0, "Hf": 0.59, "Tb": 0.01, "Sc": 0.0}, "threshold_shift_V": 0.557, "largest_force_left_eV_per_angstrom": 0.107, "dopants": {"Sc": {"effective_coordination_number": 4.48, "oxygen_bond_angstrom": 2.048, "share_of_its_oxygens_on_Si": 0.64, "share_of_its_oxygens_on_Hf": 0.18}, "Tb": {"effective_coordination_number": 5.52, "oxygen_bond_angstrom": 2.274, "share_of_its_oxygens_on_Si": 0.52, "share_of_its_oxygens_on_Hf": 0.52}}, "Si_O_Si_bridges": 39, "oxygens_on_one_Si": 18, "O_O_bonds": 0}, "structure_from_the_learned_potentials": {"cell_angstrom": [10.5, 10.5, 29.0], "elements": "O O O O Si O Si O O O O O Si O O Si Si Si O Si Si O O O Si O Si O O Si O O O Si O O O O O Si Si O O Si O O O O O Si Si O O O O O O Si Si O Si O O O Si Si O O Si O O Si O Hf Hf O O O O O O O O O O O O Hf O O Hf Hf O O O Hf Hf O O Hf O Hf Hf O Hf Hf Hf Hf O O Hf O Hf O O O O O O O O O O Hf O O O O Hf Hf Hf Hf O O O O Hf O Hf O O Hf O O Tb O O Sc Tb O O Tb O O O Tb O O O Sc Tb Tb O O", "tags": "01001111001000010100011011110001001000001110110010001011111100011010110121211222221112211222122211121112112111222212111121112122211212222221211111111111111111111111", "positions_angstrom": [[7.958, 3.794, 7.717], [6.333, 8.761, 10.113], [5.118, 6.359, 5.417], [9.864, 5.05, 6.166], [3.04, 9.397, 9.724], [0.597, 3.204, 9.729], [3.217, 4.411, 11.004], [8.708, 2.237, 12.069], [9.252, 0.925, 7.869], [0.346, 1.408, 5.736], [4.259, 3.378, 11.742], [6.62, 9.999, 7.731], [1.799, 3.466, 8.68], [5.679, 4.941, 7.506], [5.818, 0.955, 5.558], [9.576, 6.69, 12.098], [1.825, 1.175, 6.413], [7.637, 1.08, 11.619], [1.164, 7.209, 6.624], [4.845, 2.131, 6.109], [5.746, 4.946, 5.873], [6.28, 3.738, 9.822], [6.142, 1.718, 11.516], [1.703, 10.051, 6.419], [0.99, 0.318, 11.413], [7.474, 10.398, 12.693], [6.974, 7.622, 11.077], [6.471, 4.041, 12.646], [5.318, 7.782, 7.747], [0.31, 5.913, 7.198], [3.46, 8.271, 6.072], [1.852, 4.592, 11.84], [8.858, 8.914, 8.898], [5.643, 9.071, 8.68], [3.516, 8.271, 10.781], [2.117, 8.838, 8.498], [7.311, 4.863, 5.409], [4.976, 3.59, 5.357], [1.847, 2.175, 7.701], [2.095, 8.552, 6.899], [9.182, 7.413, 9.412], [8.159, 7.673, 12.311], [7.917, 0.611, 10.091], [9.296, 1.217, 6.239], [9.226, 5.13, 12.068], [3.149, 3.858, 9.477], [4.357, 10.012, 8.998], [9.771, 6.56, 8.224], [7.775, 6.737, 9.971], [6.4, 3.652, 8.19], [5.002, 7.804, 6.147], [8.697, 2.614, 5.663], [10.17, 7.319, 10.705], [8.28, 0.032, 5.69], [10.378, 0.046, 10.258], [9.296, 1.737, 15.138], [3.995, 5.82, 11.027], [9.128, 0.014, 9.223], [8.817, 0.475, 16.006], [0.113, 6.98, 13.308], [6.719, 10.214, 6.094], [3.318, 1.574, 5.835], [5.481, 2.404, 7.619], [1.057, 1.812, 11.997], [9.818, 5.703, 16.396], [8.514, 4.124, 6.221], [2.363, 0.038, 10.604], [6.064, 8.851, 5.469], [5.885, 3.297, 11.343], [5.737, 7.36, 12.096], [1.253, 4.799, 7.931], [4.1, 7.209, 11.839], [6.288, 2.426, 21.819], [9.221, 9.388, 19.415], [7.752, 2.423, 23.212], [10.235, 7.202, 16.061], [0.463, 2.384, 18.138], [1.035, 5.926, 21.822], [1.035, 9.43, 21.819], [1.038, 2.429, 21.829], [9.01, 9.439, 21.621], [3.799, 7.68, 23.578], [9.43, 0.441, 17.553], [10.461, 0.532, 19.963], [5.648, 5.657, 16.341], [6.605, 4.171, 23.641], [3.762, 9.44, 21.623], [1.121, 0.297, 17.848], [5.315, 2.56, 17.877], [3.797, 4.178, 23.589], [5.175, 7.674, 22.113], [7.757, 5.923, 23.211], [7.85, 0.526, 19.574], [1.36, 7.678, 23.631], [9.013, 2.427, 21.63], [5.169, 0.676, 22.111], [6.714, 4.107, 16.938], [5.458, 9.654, 18.071], [2.598, 9.128, 18.123], [10.419, 0.679, 22.114], [5.14, 0.81, 19.983], [4.164, 6.769, 15.311], [4.005, 9.645, 19.417], [6.61, 7.674, 23.637], [3.687, 5.846, 19.446], [6.534, 0.917, 18.112], [7.757, 9.427, 23.208], [4.023, 2.512, 19.435], [1.711, 6.204, 19.064], [10.021, 7.633, 20.111], [2.507, 5.926, 23.208], [6.284, 9.425, 21.823], [2.506, 2.427, 23.216], [9.045, 4.178, 23.585], [8.504, 4.95, 15.84], [1.353, 0.676, 23.64], [1.272, 0.096, 15.91], [7.023, 5.519, 18.576], [2.777, 3.963, 18.76], [10.017, 4.086, 19.944], [9.044, 0.675, 23.586], [7.81, 7.999, 18.926], [4.907, 4.299, 20.038], [8.593, 6.209, 19.585], [6.602, 0.676, 23.637], [2.242, 7.468, 15.594], [3.795, 0.679, 23.585], [1.356, 4.18, 23.643], [10.422, 7.679, 22.109], [9.267, 2.128, 19.362], [1.583, 7.519, 17.513], [10.421, 4.175, 22.117], [0.765, 4.863, 16.365], [9.012, 5.929, 21.625], [9.049, 7.68, 23.578], [3.764, 5.924, 21.625], [2.506, 9.43, 23.206], [3.762, 2.431, 21.631], [5.169, 4.172, 22.116], [2.783, 0.948, 18.977], [6.286, 5.922, 21.826], [0.868, 4.313, 18.377], [4.731, 7.648, 19.875], [6.414, 3.182, 15.221], [0.615, 8.762, 14.573], [9.09, 9.573, 15.165], [5.698, 8.094, 15.443], [4.669, 3.347, 14.036], [7.246, 8.966, 14.146], [3.762, 6.741, 17.576], [7.869, 2.716, 18.076], [8.329, 3.517, 13.901], [9.744, 5.72, 18.042], [0.848, 10.016, 12.835], [7.195, 0.358, 16.282], [1.557, 5.263, 13.941], [0.148, 3.67, 13.778], [3.478, 7.292, 13.312], [3.693, 5.003, 14.543], [10.484, 3.458, 11.528], [6.04, 7.466, 17.695], [1.089, 1.689, 14.22], [0.216, 8.94, 18.082], [3.088, 2.362, 14.41]]}, "structure_after_r2SCAN": {"cell_angstrom": [10.5, 10.5, 29.0], "elements": "O O O O Si O Si O O O O O Si O O Si Si Si O Si Si O O O Si O Si O O Si O O O Si O O O O O Si Si O O Si O O O O O Si Si O O O O O O Si Si O Si O O O Si Si O O Si O O Si O Hf Hf O O O O O O O O O O O O Hf O O Hf Hf O O O Hf Hf O O Hf O Hf Hf O Hf Hf Hf Hf O O Hf O Hf O O O O O O O O O O Hf O O O O Hf Hf Hf Hf O O O O Hf O Hf O O Hf O O Tb O O Sc Tb O O Tb O O O Tb O O O Sc Tb Tb O O", "tags": "01001111001000010100011011110001001000001110110010001011111100011010110121211222221112211222122211121112112111222212111121112122211212222221211111111111111111111111", "positions_angstrom": [[7.958, 3.794, 7.717], [6.326, 8.761, 10.114], [5.118, 6.359, 5.417], [9.864, 5.05, 6.166], [3.038, 9.404, 9.707], [0.576, 3.185, 9.684], [3.188, 4.407, 10.972], [8.672, 2.188, 11.974], [9.252, 0.925, 7.869], [0.346, 1.408, 5.736], [4.216, 3.369, 11.718], [6.62, 9.999, 7.731], [1.799, 3.466, 8.68], [5.679, 4.941, 7.506], [5.818, 0.955, 5.558], [9.536, 6.656, 12.037], [1.825, 1.175, 6.413], [7.575, 1.053, 11.551], [1.164, 7.209, 6.624], [4.845, 2.131, 6.109], [5.746, 4.946, 5.873], [6.263, 3.746, 9.81], [6.09, 1.722, 11.497], [1.703, 10.051, 6.419], [0.973, 0.335, 11.348], [7.408, 10.372, 12.621], [6.954, 7.598, 11.047], [6.435, 4.062, 12.588], [5.318, 7.782, 7.747], [0.31, 5.913, 7.198], [3.46, 8.271, 6.072], [1.803, 4.583, 11.76], [8.858, 8.914, 8.898], [5.643, 9.071, 8.68], [3.499, 8.282, 10.769], [2.117, 8.838, 8.498], [7.311, 4.863, 5.409], [4.976, 3.59, 5.357], [1.847, 2.175, 7.701], [2.095, 8.552, 6.899], [9.155, 7.41, 9.387], [8.137, 7.637, 12.276], [7.845, 0.588, 10.029], [9.296, 1.217, 6.239], [9.171, 5.104, 12.005], [3.153, 3.841, 9.457], [4.357, 10.012, 8.998], [9.771, 6.56, 8.224], [7.747, 6.723, 9.929], [6.4, 3.652, 8.19], [5.002, 7.804, 6.147], [8.697, 2.614, 5.663], [10.145, 7.305, 10.67], [8.28, 0.032, 5.69], [10.334, 0.069, 10.236], [9.245, 1.672, 15.037], [3.966, 5.814, 10.983], [9.091, 0.012, 9.201], [8.789, 0.377, 15.85], [0.109, 6.936, 13.205], [6.719, 10.214, 6.094], [3.318, 1.574, 5.835], [5.481, 2.404, 7.619], [1.05, 1.826, 11.933], [9.755, 5.576, 16.237], [8.514, 4.124, 6.221], [2.348, 0.056, 10.554], [6.064, 8.851, 5.469], [5.844, 3.301, 11.309], [5.718, 7.322, 12.058], [1.253, 4.799, 7.931], [4.084, 7.198, 11.793], [6.245, 2.272, 21.612], [9.168, 9.237, 19.212], [7.709, 2.269, 23.004], [10.142, 7.069, 15.882], [0.431, 2.232, 17.947], [0.991, 5.772, 21.615], [0.992, 9.276, 21.612], [0.994, 2.275, 21.621], [8.967, 9.285, 21.414], [3.756, 7.526, 23.371], [9.385, 0.323, 17.399], [10.42, 0.376, 19.768], [5.564, 5.482, 16.205], [6.562, 4.017, 23.434], [3.719, 9.286, 21.415], [1.089, 0.148, 17.704], [5.261, 2.391, 17.679], [3.754, 4.024, 23.381], [5.132, 7.52, 21.905], [7.714, 5.769, 23.003], [7.798, 0.366, 19.376], [1.317, 7.524, 23.424], [8.97, 2.273, 21.422], [5.126, 0.522, 21.904], [6.642, 3.952, 16.79], [5.384, 9.508, 17.871], [2.51, 8.951, 17.998], [10.376, 0.525, 21.906], [5.108, 0.662, 19.784], [4.114, 6.666, 15.192], [3.957, 9.492, 19.223], [6.567, 7.52, 23.43], [3.631, 5.68, 19.252], [6.476, 0.753, 17.922], [7.714, 9.273, 23.0], [3.98, 2.361, 19.225], [1.669, 6.028, 18.92], [10.006, 7.494, 19.907], [2.464, 5.772, 23.0], [6.241, 9.271, 21.615], [2.462, 2.273, 23.009], [9.002, 4.024, 23.378], [8.428, 4.822, 15.739], [1.31, 0.522, 23.433], [1.27, 0.016, 15.785], [7.004, 5.352, 18.424], [2.742, 3.804, 18.552], [9.984, 3.934, 19.743], [9.001, 0.521, 23.379], [7.782, 7.848, 18.739], [4.87, 4.135, 19.837], [8.564, 6.062, 19.396], [6.559, 0.522, 23.43], [2.165, 7.313, 15.483], [3.752, 0.525, 23.377], [1.313, 4.026, 23.436], [10.379, 7.525, 21.902], [9.22, 1.972, 19.147], [1.484, 7.35, 17.378], [10.378, 4.021, 21.91], [0.711, 4.741, 16.199], [8.969, 5.775, 21.418], [9.006, 7.526, 23.371], [3.721, 5.77, 21.418], [2.463, 9.276, 22.999], [3.719, 2.277, 21.423], [5.126, 4.018, 21.909], [2.754, 0.785, 18.805], [6.243, 5.768, 21.619], [0.832, 4.153, 18.18], [4.7, 7.496, 19.691], [6.378, 3.018, 15.091], [0.632, 8.709, 14.451], [9.107, 9.5, 15.008], [5.664, 7.953, 15.366], [4.618, 3.255, 13.953], [7.184, 8.937, 14.095], [3.702, 6.597, 17.419], [7.811, 2.548, 17.898], [8.277, 3.456, 13.794], [9.731, 5.594, 17.878], [0.834, 10.023, 12.757], [7.162, 0.19, 16.093], [1.503, 5.238, 13.858], [0.088, 3.63, 13.693], [3.441, 7.287, 13.255], [3.651, 4.933, 14.379], [10.429, 3.44, 11.454], [5.99, 7.3, 17.549], [1.044, 1.649, 14.138], [0.132, 8.797, 17.848], [3.052, 2.288, 14.385]]}, "notes_on_the_results": {"known_limit": "Where our DFT code holds a lanthanide's 4f shell in the core, it uses pslibrary's PAW files with an added f projector. That projector was set by agreement with VASP, so a repeat in VASP isn't wholly independent. "}, "run_times": ["melt and quench of 2 cells with the learned potential PET-MAD, 64 runs (164 atoms): 1,965 to 4,419 s each on 4 vCPUs (AMD EPYC, Intel Xeon).", "r²SCAN relaxation in our DFT code, 128 runs (164 atoms): 109 to 863 s each on 16 vCPUs (AMD EPYC, Intel Xeon).", "HSE06 single point in our DFT code, 4 runs (164 atoms): 542 to 845 s each on 16 vCPUs (AMD EPYC, Intel Xeon)."]}